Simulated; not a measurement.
{"material": "amorphous Zr₅₈La₂₅Hf₁₇ oxide", "nominal_atomic_percent": {"Hf": 5.91, "La": 8.7, "O": 65.22, "Zr": 20.17}, "how_its_cells_were_made": "The learned potential PET-MAD-S 1.6 cooled 6 melts of about 99 atoms (starting temperature 4000 to 4400 K) at 87 to 270 K/ps, with its pressure corrected to DFT's, to 45% of their starting temperature, and then to 300 K in a few ps. VASP, in r²SCAN+rVV10 without spin, then relaxed each glass's atoms and volume at 0 K. Springs kept the hot anions from pairing. So fast a quench leaves more disorder than a real glass has, and the composition may really crystallise or unmix.", "cell": "Number 3 of 6. One cell's values scatter about the glass's.", "atoms_in_the_cell": {"Hf": 6, "La": 8, "O": 64, "Zr": 20}, "structure": {"method": "A learned potential's quench, last relaxed in r²SCAN+rVV10 by our DFT code.", "cubic_cell_side_angstrom": 10.923, "positions_angstrom": {"Hf": [[7.24, 1.32, 10.71], [10.61, 6.42, 8.08], [5.0, 1.5, 2.77], [2.81, 10.81, 4.93], [10.35, 3.47, 5.62], [7.29, 6.67, 8.89]], "La": [[0.57, 0.77, 7.59], [7.32, 5.72, 5.28], [10.19, 8.98, 10.65], [8.83, 8.83, 6.33], [8.23, 3.25, 2.75], [1.56, 2.81, 2.69], [4.17, 5.66, 3.24], [7.77, 3.52, 8.08]], "O": [[2.92, 7.57, 1.49], [6.06, 10.46, 2.55], [1.43, 4.14, 4.8], [1.18, 1.36, 0.93], [6.4, 0.42, 9.14], [7.06, 10.33, 6.25], [6.16, 5.42, 7.75], [0.68, 2.48, 9.43], [1.17, 3.0, 7.0], [6.24, 2.1, 6.97], [10.49, 10.24, 5.9], [6.5, 2.01, 3.97], [8.22, 3.54, 5.29], [4.05, 7.59, 7.92], [2.04, 5.03, 2.06], [0.49, 5.33, 9.85], [8.48, 0.13, 4.01], [6.23, 2.27, 1.24], [7.8, 5.17, 10.33], [1.36, 10.76, 3.35], [9.31, 7.05, 9.62], [9.37, 1.76, 6.5], [5.54, 7.21, 5.74], [5.6, 7.56, 2.47], [4.73, 10.35, 5.13], [5.19, 5.32, 0.82], [3.68, 1.76, 10.04], [1.71, 5.72, 7.39], [4.23, 9.56, 10.9], [2.17, 9.63, 6.44], [3.61, 3.82, 7.71], [3.01, 6.58, 5.21], [3.16, 9.12, 3.55], [10.14, 0.08, 9.63], [10.09, 4.52, 7.43], [3.36, 1.22, 6.81], [8.8, 0.95, 1.29], [1.19, 1.34, 5.25], [10.22, 3.56, 0.99], [3.92, 3.08, 1.94], [4.54, 10.1, 8.15], [8.74, 5.59, 1.93], [3.67, 0.24, 1.86], [8.28, 8.08, 1.61], [10.16, 9.39, 2.68], [0.88, 7.97, 9.04], [6.38, 7.55, 10.5], [8.65, 2.43, 9.89], [0.01, 6.86, 1.06], [6.85, 8.52, 8.11], [10.24, 2.39, 3.76], [0.7, 7.38, 3.65], [6.56, 5.13, 3.11], [10.92, 7.46, 6.42], [2.07, 10.58, 9.13], [5.98, 2.86, 9.6], [8.36, 7.7, 4.37], [8.57, 6.61, 7.28], [3.5, 1.8, 4.17], [1.33, 9.58, 0.64], [10.04, 5.37, 4.5], [7.32, 10.16, 0.17], [2.97, 4.65, 10.31], [4.41, 4.41, 5.3]], "Zr": [[2.64, 0.22, 0.06], [9.68, 7.12, 3.02], [2.94, 2.97, 5.86], [4.15, 5.83, 6.83], [7.48, 1.29, 5.57], [10.4, 1.73, 10.81], [8.03, 10.07, 2.21], [1.39, 8.9, 2.51], [6.82, 6.41, 1.35], [9.71, 5.31, 0.14], [4.63, 3.57, 0.08], [1.72, 4.04, 8.68], [1.08, 6.2, 5.27], [10.53, 0.33, 4.24], [2.51, 8.87, 8.2], [4.79, 1.43, 8.27], [5.39, 9.11, 6.49], [1.95, 6.12, 0.51], [5.9, 9.42, 9.74], [4.49, 9.16, 2.04]]}}, "density": {"method": "The volume that VASP's r²SCAN+rVV10 gave after the learned potential's quench.", "known_error": "It was 4% from the measured density (root mean square) in 45 oxide glasses and dense films.", "g_per_cm3": 6.41}, "thermal_conductivity": {"method": "Calculated by the harmonic theory of Allen and Feldman, in r²SCAN+rVV10 without spin, by our plane-wave PAW DFT code. That relaxed the cell's atoms again at its volume, to 0.003 eV/Å, and found its force constants by perturbation theory, at 500 eV and Γ. They were interpolated to 4×4×4 wavevectors, with the long-ranged forces of the Born charges. A mode's diffusivity sums its couplings to the others by the heat flux, and we gave that sum's delta function a Gaussian's standard deviation of 1.1 meV, which is four spacings of the lower half of the modes. The modes have Bose–Einstein statistics, and the structure is frozen at every temperature. Anharmonicity, the long free paths of sound waves, any electrons' heat and a film's interfaces are left out.", "known_error": "It usually reads low, and it failed its check on films. For about 55 bulk oxide glasses at room temperature, it gave a median 0.8 of the measured value, and 0.65 to 1.1 for eight in ten. About a quarter of those were measured as diffusivities, which we multiplied by our own heat capacities. For 19 oxide and nitride films the median was 0.8 too, but that range was 0.5 to 1.6, and it predicted the changes between one laboratory's films no better than assuming none. In–Zn and In–Ga–Zn oxides read 0.45 to 0.75, and no oxide of Hf or Zr could be checked. Other temperatures are nearly unchecked, and the cold values can be much lower still, as Si₃N₄'s was at 100 K.", "at_300_k_w_per_m_k": 0.889, "along_x_y_and_z_at_300_k_w_per_m_k": [0.926, 0.868, 0.871], "by_temperature_w_per_m_k": {"100 K": 0.448, "150 K": 0.622, "200 K": 0.745, "250 K": 0.83, "300 K": 0.889, "400 K": 0.96, "500 K": 0.999, "600 K": 1.02}}, "dielectric_response": {"method": "Perturbation theory in r²SCAN+rVV10 by our DFT code, on a shifted 2×2×2 mesh, with the ions' part from the harmonic modes at Γ. One soft mode can dominate that part in a cell.", "known_error": "These weren't themselves checked against measurements. In 356 oxide cells both constants were a median 2% above those of a method in VASP, whose static constant erred by about 25% against measured oxides. That one was 1.6 to 1.8 times too high for five of nine films with much La or Zr, and only 0.4 to 0.6 of the four highest measured constants, those of Nb₂O₅, SrTa₂O₆, LaLuO₃ and a bismuth borate.", "electronic_dielectric_constant": 4.56, "static_dielectric_constant": 27.9, "mean_born_charges_e": {"Hf": 4.87, "La": 4.3, "O": -2.59, "Zr": 5.12}}, "notes_on_the_results": {"remarks": ["1 of the 6 melts showed Bragg peaks at first, and ended amorphous only when cooled again, faster."]}, "run_times": ["r²SCAN+rVV10 relaxation, perturbation theory with a field and Allen–Feldman sums in our DFT code (98 atoms): 789 s on 16 vCPUs (AMD EPYC)."]}